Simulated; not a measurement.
{"formula": "La8Bi4AsTe3", "space_group": "R-3m", "property": "relaxed structure and formation energy", "method": {"name": "r²SCAN+rVV10", "program": "dft"}, "notes": ["A learned potential took the relaxation's first steps, and DFT finished it. No distortion of lower symmetry was looked for, except any that an order of spins or orbitals brings, so the crystal may be unstable against one.", "The values with spin–orbit coupling rest on a further run, with no atom moved. All the others leave it out.", "The hull is built from a list of measured and predicted phases of these elements, in the same method. Most of those were relaxed by a learned potential and then loosely by DFT, which in a few left the potential's cell as it was.", "Without spin–orbit coupling, which lowers free atoms of Tl, Pb, Bi and Po, the cohesive energy is too high.", "The states at the Fermi level are averaged over about 0.1 eV.", "A label such as La1 counts that element's sites, in the structure's order.", "The formation energy is relative to double hcp La, rhombohedral Bi, grey As and trigonal Te.", "Our list of phases has no other structure of this formula, so none was compared."], "values": {"formation_energy_eV_per_atom": -1.587, "energy_above_hull_meV_per_atom": 22, "cohesive_energy_eV_per_atom": 5.0, "band_gap_eV": 0.0, "states_at_fermi_level_per_eV_per_atom": 0.43, "unenhanced_sommerfeld_coefficient_mJ_per_K2_per_mol_of_atoms": 1.01, "density_g_per_cm3": 7.24, "volume_Å3_per_atom": 34.46, "magnetic_order": "none", "formation_energy_with_spin_orbit_eV_per_atom": -1.578, "band_gap_with_spin_orbit_eV": 0.0, "states_at_fermi_level_with_spin_orbit_per_eV_per_atom": 0.44, "dimensions_of_bonding": 3, "is_polar": false, "nearest_neighbours_Å": {"La–As": 3.15, "La–Bi": 3.24, "La–Te": 3.26}, "neighbours": {"La1": "3 Bi at 3.24 Å and 3 Te at 3.26 Å", "La2": "1 As at 3.15 Å, 3 Bi (2 at 3.25 and 1 at 3.36 Å) and 2 Te at 3.27 Å", "Bi1": "6 La at 3.36 Å [octahedron]", "Bi2": "6 La (2 at 3.24 and 4 at 3.25 Å) [octahedron, angles 87 to 93°]", "As": "6 La at 3.15 Å [AsLa₆ octahedron]", "Te": "6 La (2 at 3.26 and 4 at 3.27 Å) [TeLa₆ octahedron, angles 86 to 94°]"}, "lowest_mixture_of_other_formulas": [{"formula": "La3Bi2Te", "space_group": "Immm", "share_of_atoms": 0.75, "formation_energy_eV_per_atom": -1.51, "structure_is_from": "OQMD"}, {"formula": "La2AsTe", "space_group": "R-3m", "share_of_atoms": 0.25, "formation_energy_eV_per_atom": -1.906, "structure_is_from": "Alexandria"}], "energy_above_that_mixture_meV_per_atom": 22}, "structure": {"cell": {"a": 9.22, "c": 22.471}, "sites": [["La", "6c", 0, 0, 0.2508], ["La", "18h", 0.1609, 0.8391, 0.5812], ["Bi", "3a", 0, 0, 0], ["Bi", "9e", 0.5, 0, 0], ["As", "3b", 0, 0, 0.5], ["Te", "9d", 0.5, 0, 0.5]], "relaxed_in": "r²SCAN+rVV10", "before_relaxation": {"source": "a calculated one from the Alexandria database", "space_group": "R-3m", "cell": {"a": 9.254, "c": 22.555}, "sites": [["La", "6c", 0, 0, 0.2503], ["La", "18h", 0.1608, 0.8392, 0.5808], ["Bi", "3a", 0, 0, 0], ["Bi", "9e", 0.5, 0, 0], ["As", "3b", 0, 0, 0.5], ["Te", "9d", 0.5, 0, 0.5]]}}, "notes_on_the_results": {"notes": ["Through its 3 Te, La1 shares edges with 3 La, and corners with 9 La (La–Te–La 90 to 180°). Through its 1 As and 2 Te, La2 shares edges with 3 La, and corners with 9 La (La–As/Te–La 90 to 180°). That count leaves out Bi.", "No lower state came from starting with parallel spins."], "on_the_method": {"known_error": "On compounds with a large volume per atom in our tests, it missed measured formation enthalpies by 0.06 eV per atom and volumes by 1.7% on average. Its competing phases and elements may have used any of our builds. Put on one zero, their energies agreed within 0.13 meV per atom in nine of ten, but about one magnetic run in fifty ended in another state."}}, "run_times": {"relaxation_and_ground_state": ["The learned potential PET-MAD, first guess at the structure, which DFT may not use (16 atoms): 11 s on 4 vCPUs (Intel Xeon).", "r²SCAN+rVV10 single point, 2 runs (16 atoms): 18 s (4×4×4 k-mesh, light settings) and 24 s (16 k-points, spin-polarised) on 4 vCPUs (Intel Xeon).", "r²SCAN+rVV10 single point, 3 runs (16 atoms): from 10 s (4×4×4 k-mesh, spin-polarised, light settings) to 17 s (432 k-points) on 16 vCPUs (AMD EPYC), summing to 38 s.", "r²SCAN+rVV10 relaxation (16 atoms, 4×4×4 k-mesh, 4 steps): 22 s on 16 vCPUs (Intel Xeon).", "r²SCAN+rVV10 single point with band energies (16 atoms, 108 k-points, bands at 60 k-points): 24 s on 16 vCPUs (AMD EPYC).", "r²SCAN+rVV10 single point with density of states (16 atoms, 50 k-points, 400-point k-mesh for the density of states): 38 s on 16 vCPUs (Intel Xeon).", "r²SCAN+rVV10+SOC single point with density of states (16 atoms, 50 k-points, 400-point k-mesh for the density of states): 84 s on 16 vCPUs (Intel Xeon).", "Together these used 58 vCPU-minutes."]}}